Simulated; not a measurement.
{"formula": "YScSi2", "space_group": "Amm2", "property": "orbital make-up of the electronic states", "method": {"name": "r²SCAN, with Löwdin's projections of the states", "program": "our DFT code", "known_error": "In our tests on 61 crystals, our DFT code and VASP agreed within 0.05 eV on a centre and 1 point on a share nine times in ten, but another choice of orbitals often changes a share by 10 to 60% of itself, and typically moves a centre by 0.1 eV, or by 0.3 for an early metal's d and 0.7 for a metal's p."}, "notes": ["Our DFT code projects the states on free atoms' orbitals, made orthogonal by Löwdin's method, and our own script averages over energy, so counts and shares are approximate.", "A shell's centre is the mean energy of the middle 80% of its filled states, over all its element's atoms, and its marks are the means around their 10% and 90% points. Its count includes its share of the bonds, so a formally empty shell has one too.", "Energies are from the Fermi level, and states are counted down to −17 eV. A shell may have gaps between its marks, so its centre is a mean and needn't be a level. Weight in a distant band can pull a mark far out, and the centre too.", "Densities of states are of both spins, and are converged to about 5%, except beside narrow peaks and in dips. Those at the Fermi level are averaged over about 0.1 eV, so beside a steep edge they take in its tail.", "The rest of the states lies in shells that aren't named, such as most elements' outer s, or in no orbital, as between the atoms. Most metals' empty p shells aren't projected on, so their neighbours' counts and shares take in part of that weight.", "The d shells of Y and Sc are wide enough to take in part of the neighbours' states, so their weight in the filled states and at the Fermi level can be too high."], "values": {"filled_shells": {"Y 4d": {"electrons_per_atom": 2.3, "centre_eV": -2.35, "lower_mark_eV": -7.1, "upper_mark_eV": -0.3}, "Sc 3d": {"electrons_per_atom": 1.9, "centre_eV": -1.66, "lower_mark_eV": -5.4, "upper_mark_eV": -0.2}, "Si 3p": {"electrons_per_atom": 3.0, "centre_eV": -3.18, "lower_mark_eV": -6.8, "upper_mark_eV": -1.4}}, "states_at_the_fermi_level_per_eV_per_atom": 0.5, "mean_states_per_eV_per_atom_in_ranges_from_the_fermi_level": {"−1.5 to 0 eV": 0.45, "−0.3 to 0 eV": 0.51, "0 to 0.3 eV": 0.51, "0 to 1.5 eV": 0.5}, "shares_at_the_fermi_level_percent": {"Sc 3d": 43, "Y 4d": 34, "Si 3p": 15, "the rest": 8}, "states_at_the_fermi_level_per_eV_per_atom_of_its_element": {"Y 4d": 0.68, "Sc 3d": 0.86, "Si 3p": 0.15}}, "structure": {"cell": {"a": 3.758, "b": 4.148, "c": 10.257}, "sites": [["Y", "2a", 0, 0, 0], ["Sc", "2b", 0.5, 0, 0.2791], ["Si", "2a", 0, 0, 0.7204], ["Si", "2b", 0.5, 0, 0.5657]], "relaxed_in": "r²SCAN", "starting_structure": "a calculated one from the Open Quantum Materials Database"}, "ground_state": {"method": "r²SCAN", "program": "our DFT code", "energy_above_hull_meV_per_atom": 32, "magnetic_order": "none"}, "notes_on_the_results": {"notes": ["Within 1.5 eV of the Fermi level the density of states, per eV and atom and averaged over about 0.1 eV, is highest (0.67) at +1.40 eV. Within 1.5 eV of the Fermi level it is lowest (0.24) at −1.45 eV."]}, "run_times": {"this_property": ["Our DFT code, r²SCAN single point with density of states (4 atoms, 810 k-points, 5,202-point k-mesh for the density of states): 16 s on 16 vCPUs (AMD EPYC)."]}}